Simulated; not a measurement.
{"film": "amorphous InGaZnO₄ of low density (5.24 g/cm³)", "defect": "an oxygen vacancy", "method": "Plane-wave PAW DFT in VASP 6.6.1, with the potentials In_d, Ga_d_GW, Zn, O and H, at 450 eV, in a periodic amorphous cell of about 72 metal atoms, made self-consistent at the one k-point (¼, ¼, ¼). Each run begins with a rough one in PBEsol, which in a charged cell gives a BRMIX warning, as it starts from neutral atoms. Every run is a single point at a structure that r²SCAN relaxed in our DFT code, in a cell that a learned potential had quenched. A defect's structure is a minimum from a search about one site. It needn't be the lowest there, nor its charge the stable one. The cell has one defect for about 100 O, and a uniform background cancels any charge. Its O are matched to the perfect film's by the least movement, which also names any vacant site, and a distance from the defect is from the nearest of that site and its H. The O K edge is the absorption of X-rays by one O's 1s electron, in the dipole approximation, as the mean of three polarisations. The cell is made self-consistent, without spin, with a whole 1s electron or half of one taken from that O and from the cell, in the meta-GGA r²SCAN or LAK. With that density held, the empty levels are found at four special k-points. A line's energy is its level, plus the cost in total energy of the whole hole in the same functional, plus one constant for each method, which puts crystalline ZnO's highest peak at 537.6 eV, the median of seven published spectra, which span 1.1 eV. Lines are Gaussians, 1 eV wide at half height, and there are no vibrations or excitations of a second electron. Everything is for 528 to 548 eV. The edge is where the cross-section first reaches 0.25 Mb, the mean energy is weighted by it, and a peak is a maximum that stands out by 3% of the highest. An initial-state shift is the depth of r²SCAN's 1s level with no hole, less the mean in the perfect cell. For that, the levels of the half of the atoms that lie furthest from the defect are aligned with the perfect cell's. The O is the hydroxyl's, or at a vacancy the one within 4 Å whose level the vacancy changes most, up or down. It's compared with the O at the same site of the perfect film. A film's spectrum would be the mean over all its O. The initial-state shifts aren't corrected for the charged defect's periodic images or background. In, Ga and Zn count as bonded to O within 2.65, 2.35 and 2.5 Å, and to H within 2.45, 2.2 and 2.25, and H to O within 1.3.", "film's_making": "The film is modelled by 8 cubic, periodic and stoichiometric cells of 168 atoms, with no surface and no hydrogen of their own. A learned potential cooled each from a melt, at 10 K/ps from 1,900 to 700 K, in a swollen box that it then released, which left it less dense, with wider voids. r²SCAN relaxed the cells to zero pressure, though a cube keeps a shear stress of about 1 GPa, and aged them: it put a vacancy (neutral, and +2) or a proton at each O, or a hydride beside each metal atom, relaxed, undid that and relaxed again, and kept any form that was over 0.04 eV lower with no O–O or metal–metal bond. A wider search can still find lower ones. A sputtered or ALD film isn't made so, and its structure may differ.", "known_errors": "At three sites in r²SCAN with a whole hole, a 3×3×3 mesh in place of the four k-points changed the cross-section by 1% on average, and moved the edge and peaks by at most 0.1 eV, though a faint peak can come or go. No larger cell was tried, and no second code has repeated a spectrum.", "lab_check": "Six measured peaks of crystalline β-Ga₂O₃, In₂O₃ and Mg(OH)₂ were compared with our nearest ones. On the scale that we had fixed beforehand, from the highest peaks of ZnO and MgO, r²SCAN's with a whole hole were 1.0 eV off on average, or 30% of the peaks' spacing, which misses our bar of 15%. That matched different peaks of MgO, so after seeing the spectra we set the scale here on ZnO alone. On it the miss is 0.5 eV (15%) with a whole hole in either functional, which is no fresh test. Half a hole does as well on the oxides, but gives no separate first peak in the hydroxide. The heights weren't checked, and we found no measured spectrum of a film like these or of a defect.", "series": "O K edges: oxygen vacancies in amorphous InGaZnO₄ of low density (5.24 g/cm³)", "cell": {"name": "cell 4, site 124", "atoms_with_no_defect": "In24 Ga24 Zn24 O96", "side_Å": 13.5, "film's_density_g/cm³": 5.24}, "charge": "+2", "metals_about_the_vacant_site_in_the_perfect_film": "In2Zn2", "atoms_within_4_Å_of_the_defect_or_described_below,_by_their_numbers_in_this_cell,_xyz_in_Å": "the vacant site: 0.00 0.00 0.00; Zn 51: 0.56 2.15 0.74; In 0: -2.36 0.06 0.92; O 77: -1.19 1.67 1.56; O 134: 1.65 0.98 2.02; O 131: -2.09 -2.02 0.63; O 166: 0.90 -2.74 0.98; Zn 52: 0.16 -1.01 -2.89; O 132: -0.35 -1.32 2.84; O 136: 0.97 0.66 -3.10; O 97: 2.31 2.38 -0.27; Ga 40: -0.79 -2.73 1.73; In 1: 1.79 -1.44 2.43; O 88: 0.19 -2.71 -2.09; O 162: -1.86 -1.15 -2.82; O 157: -3.53 0.51 -0.72; In 2: 2.67 1.33 -2.10; O 161: -0.31 3.74 -0.02; Ga 24: -2.95 0.26 -2.46; In 6: 3.59 1.20 1.13; In 21: 1.60 -3.55 -0.87", "O": "atom 131", "is": "the most changed O within 4 Å", "neighbours_(and_how_many_O_each_metal_has)": "Ga at 1.84 Å (4 O), In at 2.11 Å (5 O), In at 2.12 Å (4 O)", "from_the_defect_Å": 2.98, "in_the_perfect_film": "Ga at 1.83 Å (4 O), In at 2.05 Å (5 O), In at 2.18 Å (6 O)", "moved_from_there_Å": 0.14, "initial-state_shift_in_r²SCAN_eV": 0.78, "of_which_the_change_from_the_perfect_film_eV": 0.51, "absorption_in_the_perfect_film": {"cross-section_in_Mb_at_every_0.5_eV_from_528_eV": {"r²SCAN, whole hole": "0.00 0.00 0.00 0.00 0.00 0.01 0.03 0.10 0.25 0.49 0.75 0.86 0.82 0.92 1.00 0.98 0.92 0.89 0.83 0.74 0.75 0.79 0.73 0.58 0.47 0.40 0.36 0.34 0.30 0.25 0.24 0.27 0.31 0.33 0.34 0.32 0.28 0.26 0.28 0.31 0.33", "r²SCAN, half a hole": "0.00 0.00 0.00 0.00 0.00 0.01 0.05 0.13 0.25 0.42 0.60 0.68 0.80 0.93 1.01 1.01 1.02 1.07 1.01 0.97 1.01 1.09 1.01 0.84 0.67 0.55 0.51 0.45 0.36 0.32 0.33 0.36 0.38 0.40 0.38 0.33 0.30 0.30 0.32 0.32 0.37", "LAK, whole hole": "0.00 0.00 0.00 0.00 0.00 0.01 0.05 0.12 0.26 0.50 0.74 0.80 0.81 0.97 1.07 1.01 0.89 0.82 0.77 0.71 0.71 0.74 0.67 0.54 0.45 0.39 0.35 0.33 0.29 0.25 0.25 0.29 0.32 0.34 0.33 0.30 0.27 0.26 0.28 0.30 0.33"}, "peaks_in_eV_(and_Mb)": {"r²SCAN, whole hole": "533.4 (0.86), 535.1 (1.01), 538.5 (0.79), 544.9 (0.34)", "r²SCAN, half a hole": "536.4 (1.07), 538.5 (1.09), 544.5 (0.40)", "LAK, whole hole": "535.0 (1.07), 538.5 (0.74), 544.6 (0.34)"}, "edge_eV": {"r²SCAN, whole hole": 532.01, "r²SCAN, half a hole": 532.01, "LAK, whole hole": 531.96}, "mean_energy_eV": {"r²SCAN, whole hole": 538.15, "r²SCAN, half a hole": 538.47, "LAK, whole hole": 538.1}}, "absorption_with_the_defect": {"cross-section_in_Mb_at_every_0.5_eV_from_528_eV": {"r²SCAN, whole hole": "0.00 0.00 0.00 0.00 0.00 0.00 0.03 0.12 0.38 0.71 0.85 0.83 0.75 0.79 0.96 1.10 1.04 0.92 0.80 0.67 0.61 0.57 0.53 0.48 0.45 0.42 0.42 0.41 0.37 0.31 0.27 0.28 0.31 0.33 0.32 0.32 0.31 0.30 0.30 0.32 0.32", "r²SCAN, half a hole": "0.00 0.00 0.00 0.00 0.00 0.01 0.05 0.17 0.36 0.55 0.73 0.77 0.74 0.84 1.00 1.14 1.19 1.16 1.02 0.92 0.87 0.82 0.71 0.63 0.61 0.58 0.54 0.54 0.47 0.37 0.35 0.37 0.39 0.38 0.37 0.36 0.34 0.33 0.33 0.33 0.34", "LAK, whole hole": "0.00 0.00 0.00 0.00 0.00 0.01 0.05 0.18 0.47 0.71 0.79 0.75 0.72 0.83 1.02 1.14 1.05 0.88 0.72 0.61 0.56 0.53 0.48 0.43 0.39 0.40 0.43 0.41 0.36 0.31 0.28 0.28 0.31 0.32 0.32 0.31 0.30 0.29 0.30 0.31 0.31"}, "peaks_in_eV_(and_Mb)": {"r²SCAN, whole hole": "533.1 (0.86), 535.6 (1.10)", "r²SCAN, half a hole": "533.3 (0.77), 536.0 (1.19), 544.0 (0.39)", "LAK, whole hole": "533.0 (0.79), 535.5 (1.14), 541.1 (0.43)"}, "edge_eV": {"r²SCAN, whole hole": 531.81, "r²SCAN, half a hole": 531.72, "LAK, whole hole": 531.65}, "mean_energy_eV": {"r²SCAN, whole hole": 538.12, "r²SCAN, half a hole": 538.38, "LAK, whole hole": 538.04}}, "change_from_the_perfect_film_eV": {"edge": {"r²SCAN, whole hole": -0.2, "r²SCAN, half a hole": -0.28, "LAK, whole hole": -0.32}, "mean energy": {"r²SCAN, whole hole": -0.03, "r²SCAN, half a hole": -0.09, "LAK, whole hole": -0.06}}, "run_times": ["r²SCAN ground state, with core levels and field gradients, in VASP, 2 runs (167 to 168 atoms): 478 to 655 s each on 16 vCPUs (AMD EPYC, Intel Xeon).", "r²SCAN single point with a core hole, and its absorption at that density, in VASP, 2 runs (167 to 168 atoms): 3,285 to 3,525 s each on 16 vCPUs (AMD EPYC, Intel Xeon).", "r²SCAN single point with half a core hole, and its absorption at that density, in VASP, 2 runs (167 to 168 atoms): 2,789 to 2,856 s each on 16 vCPUs (AMD EPYC).", "LAK single point with a core hole, and its absorption at that density, in VASP, 2 runs (167 to 168 atoms): 1,841 to 3,910 s each on 16 vCPUs (AMD EPYC, Intel Xeon).", "LAK ground state, with core levels and field gradients, in VASP, 2 runs (167 to 168 atoms): 662 to 850 s each on 16 vCPUs (AMD EPYC, Intel Xeon)."]}